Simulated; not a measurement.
{"formula": "RbRuF6", "space_group": "R-3m", "property": "band gap and magnetic moments under pressure", "method": {"name": "r²SCAN, from cells of slightly less and more volume with the shape and atoms relaxed, at 0 K", "program": "dft", "known_error": "In our tests of r²SCAN on nine mostly stiff crystals without moments, the gap's dE/d ln V was on average 1.0 eV from the measured one and its dE/dP 7 meV per GPa, though a soft crystal's error per GPa can be many times that, and those tests say nothing of a magnet's slopes."}, "notes": ["The remaining notes are on the crystal's structure and ground state.", "r²SCAN can choose the wrong magnetic order, or give one to a crystal that really has none."], "caution": "Some of these results are doubtful; see the notes after them.", "values": {"gap_slope_with_pressure_meV_per_GPa": -11.8, "gap_slope_with_log_volume_eV": 0.23, "least_direct_gap_slope_with_log_volume_eV": 0.23, "log_moment_slope_with_log_volume": 0.02, "hydrostatic_bulk_modulus_GPa": 19.2}, "structure": {"cell": {"a": 7.708, "c": 7.566}, "sites": [["Rb", "3a", 0, 0, 0], ["Ru", "3b", 0, 0, 0.5], ["F", "18h", 0.113, 0.887, 0.6456]], "relaxed_in": "r²SCAN", "starting_structure": "a calculated one from the Materials Project"}, "ground_state": {"method": "r²SCAN", "program": "dft", "energy_above_hull_meV_per_atom": 0, "band_gap_eV": 2.28, "magnetic_order": "antiferromagnetic"}, "notes_on_the_results": {"notes": ["With 2% less and more volume (steps of 0.02 in ln V), and the shape and atoms relaxed, in the same magnetic order, the pressure changes by +0.41 and −0.36 GPa, which is a bulk modulus of 19.2 GPa. Each 1% of volume changes a by 0.30% and c by 0.40%.", "The r²SCAN gap changes by −5 meV when squeezed and by +4 meV when stretched, so dE/d ln V is 0.23 eV and dE/dP is −11.8 meV per GPa.", "The gap stays direct, so the least direct gap has nearly the same slope.", "The integral of the spin density's size, which is 0.39 μB per atom, changes by −0.04% when squeezed and by +0.04% when stretched, so d ln m/d ln V is 0.02.", "A slope of under 1 eV in the volume is within the method's error, so even its sign is unsure.", "The remaining notes are on the crystal's structure and ground state.", "Without a U, the gap in r²SCAN of a compound with moments on an open d shell can be several times too narrow.", "The ground state leaves out spin–orbit coupling, which is strong on Ru, and can change or remove the moments, and with them the order and any gap."]}, "run_times": {"this_property": ["r²SCAN relaxation in a fixed cell, 7 runs (16 atoms, 175 k-points, spin-polarised): from 9 s (1 step) to 14 s (3 steps) on 16 vCPUs (AMD EPYC), summing to 85 s.", "r²SCAN single point with band energies, 3 runs (16 atoms, 175 k-points, bands at 25 k-points, spin-polarised): 8 to 11 s each on 16 vCPUs (AMD EPYC), summing to 28 s.", "Together these used 30 vCPU-minutes."]}}